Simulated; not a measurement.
{"formula": "MgZn7Se8", "space_group": "F-43m", "property": "point defect", "of": {"defect": "Ti on Mg's site"}, "method": {"name": "DD-RSH-CAM supercell at one k-point, with the atoms relaxed from where r²SCAN left them after a search in PBEsol, and corrected for its size, with r²SCAN's changes of energy in a larger supercell of 128 atoms", "program": "Our DFT code for the hybrid's energies, with VASP 6.6.1 for the search and the defect's orbitals, our DFT code for the band gap and the permittivities, and pydefect 0.10.1 for the correction", "known_error": "Only four levels of V to Ni in semiconductors were checked, which were 0.5 eV from measured ones on average and up to 1.2; those tests had no larger supercell and no relaxation in the hybrid. This method failed a later check on 3d metals on a host atom's site, though it would have passed without the cases in Ge. It missed 4 of 13 measured levels, and we allowed at most a fifth. With each missed one put at a band edge, it was off by 27% of the gap on average, and a guess of mid-gap by 28%. That leaves out 32 more, which it hadn't settled or hadn't been run for. Of the 8 in hosts other than Ge it missed 1, and was off by 19%, against that guess's 23%. Those checks against measurement, and any on this hybrid's levels in the notes, took its energies from VASP, and weren't repeated with our DFT code's, which are used here."}, "notes": ["Charges from +2 to 0 were calculated, in a supercell of 64 atoms whose images lie 11.4 Å apart. There, at one mean-value k-point, away from Γ, VASP relaxed ten defect structures with PBEsol, and then, with r²SCAN, the best at each charge that the defect held. A relaxation stops, often at its first step in the second functional, once it is predicted to gain under 4 meV more in the first or 8 meV in the second, and that gain is counted. One that runs out of steps may have up to 50 meV left. The size correction (after Kumagai and Oba) uses a static permittivity of 9.1.", "Each charge's spin was chosen at a k-point that splits degenerate levels, and in PBEsol unless another came close there, so a higher one may be the true one. Only the nearest neighbours are listed, so longer bonds may be left out.", "The remaining notes are on the crystal's structure and ground state.", "The gap in r²SCAN is typically 20 to 30% too narrow, by our tests."], "caution": "Some of these results are doubtful; see the notes after them.", "structure": {"cell": {"a": 11.402}, "sites": [["Mg", "4a", 0, 0, 0], ["Zn", "4b", 0.5, 0.5, 0.5], ["Zn", "24g", 0, 0.25, 0.25], ["Se", "16e", 0.128, 0.128, 0.128], ["Se", "16e", 0.6251, 0.6251, 0.6251]], "relaxed_in": "r²SCAN", "starting_structure": "an ordered model of a disordered alloy, made by putting other elements into a structure from the Materials Project or the Crystallography Open Database and relaxing it with the learned potential PET-OMat"}, "values": {"host_band_gap_eV": 3.17, "stable_charges": [2, 1, 0], "further_charges_may_be_stable": true, "transition_levels": [{"charges": "+2/+1", "above_valence_band_eV": 0.38, "below_conduction_band_eV": 2.78}, {"charges": "+1/0", "above_valence_band_eV": 1.72, "below_conduction_band_eV": 1.45}], "capture_of_a_carrier": {"charge_before": 0, "captures": "hole", "zero_phonon_line_eV": 1.72, "relaxation_energy_eV": 0.34, "mean_phonon_energy_meV": 26, "huang_rhys_factor": null, "classical_barrier_to_nonradiative_capture_eV": null, "emission_peak_if_radiative_eV": 1.38, "emission_width_at_300_K_eV": 0.32}}, "ground_state": {"method": "r²SCAN", "program": "our DFT code", "energy_above_hull_meV_per_atom": 9, "magnetic_order": "none"}, "notes_on_the_results": {"notes": ["VASP then relaxed the perfect cell and three of the defect's structures in DD-RSH-CAM, on the same lattice. The perfect cell's atoms moved by up to 0.01 Å, which gained 0.02 eV, and the defect's structures were given the same moves beforehand. The valence-band top is the perfect cell's highest level, moved by r²SCAN's step from its k-point to the true top, and the gap of 3.2 eV is DD-RSH-CAM's by our DFT code. DD-RSH-CAM's share of exact exchange falls from 100% at short range to 16% at long range, which is the inverse of the crystal's electronic permittivity, and is half way between at 0.4 Å. Our DFT code then relaxed each of VASP's DD-RSH-CAM supercells further, with its own PAW files, starting from VASP's spins, and sought no other spin. The hybrid's structures, energies and forces, the potentials for its size corrections and the perfect cell's moves, gain and levels are all our DFT code's. VASP's runs give only the shapes and heights of the defect's orbitals, which decide whether a state counts, and the atoms' shares of the spin.", "With r²SCAN, VASP also relaxed the states that are stable or nearly so in a larger supercell, of 128 atoms whose images lie 16.1 Å apart, and corrected them likewise. That changed their energies by +0.10 eV at +2, +0.03 eV at +1 and 0.00 eV at 0. DD-RSH-CAM wasn't run in that cell, and its energies at those charges are given the same changes.", "As the Fermi level rises through the gap, the defect's charge goes from +2 to +1, then 0. (+2/+1) lies 0.38 eV above the valence-band top and 2.78 eV below the conduction-band bottom. (+1/0) lies 1.72 eV above the valence-band top and 1.45 eV below the conduction-band bottom. No negative state was found to be stable in the gap.", "Counting from the valence-band top, the study from r²SCAN's energies, in HSE06's gap of 2.5 eV, has (+2/+1) at 0.79 eV; (+1/0) at 1.63 eV. That puts (+2/+1) 1.70 eV and (+1/0) 0.86 eV below HSE06's conduction-band bottom.", "At a charge of +2, it has 4 Se at 2.39 Å, where Mg had 4 Se at 2.51 Å. At a charge of +1, with one unpaired electron and 93% of the atoms' spin on one Ti, it has 4 Se at 2.48 Å, where Mg had 4 Se at 2.51 Å. At a charge of 0, with two unpaired electrons and 94% of the atoms' spin on one Ti, it has 4 Se at 2.56 Å, where Mg had 4 Se at 2.51 Å.", "At a charge of 0 the defect can capture a hole from the valence-band top, which frees 1.72 eV. The atoms then move, and give 0.34 eV to phonons, so the emission peaks at 1.38 eV. Of that relaxation, 0.10 eV is the correction for the cell's size, mostly for the ions' polarisation beyond it. The motion and its forces are only those within the cell. By the forces that set off that motion, the phonons' mean energy is 26 meV. That makes the band 0.22 eV wide at half its height in the cold, and 0.32 eV at 300 K. The classical barrier to capture and the Huang–Rhys factor are too sensitive to the small forces that were left on the initial structure to be given. Any error in DD-RSH-CAM's gap passes into these energies. Stiff modes rule the phonons' mean energy, so a Huang–Rhys factor made from it would be a lower bound. This isn't the light of a transition within Ti's own d or f shells, which wasn't calculated. This hybrid's light wasn't checked against measurement.", "Where Ti has a partly filled d or f shell, its levels are less sure, since its starting structures and spins come from semilocal functionals, and a hybrid too can misplace such a shell. No run was made at a negative charge, since the search stops where PBEsol shows no level of the defect's own for more electrons, so such a state isn't ruled out.", "The functionals r²SCAN, HSE06 and DD-RSH-CAM agree that this defect can turn positive (a donor level), and that it is stable at a charge of +2, +1 and 0. A level counts here however deep it is, and needn't dope the crystal. Further charges may be stable in each. Of the levels that can be compared, (+2/+1) differs most: r²SCAN, HSE06 and DD-RSH-CAM put it 32%, 16% and 12% of the way up their gaps, and differ by 20% of the gap. These results aren't independent: each hybrid starts from r²SCAN's structures and spins and tries no other charge, and r²SCAN takes HSE06's band edges."]}, "run_times": {"this_property": ["Our DFT code, r²SCAN DFPT permittivity and Born charges with their ground state (16 atoms, 4×4×4 k-mesh, further k-points of its own for the field's response): 29 s on 16 vCPUs (AMD EPYC).", "Our DFT code, RPA@r²SCAN dielectric matrix at one q-point with its ground state (16 atoms, 1 k-point, 1,546 empty bands, 150 eV screening cutoff): 25 s on 16 vCPUs (AMD EPYC).", "Our DFT code, DD-RSH-CAM single point (16 atoms, 3×3×3 k-mesh): 38 s on 16 vCPUs (AMD EPYC).", "Our DFT code, DD-RSH-CAM's screened stand-in single point with band energies (16 atoms, 3×3×3 k-mesh, bands at 1 k-point): 72 s on 16 vCPUs (AMD EPYC).", "Our DFT code, r²SCAN single point (16 atoms, 3×3×3 k-mesh): 11 s on 4 vCPUs (AMD EPYC).", "Our DFT code, HSE06 single point with band energies (16 atoms, 3×3×3 k-mesh, bands at 1 k-point): 47 s on 16 vCPUs (AMD EPYC).", "Our DFT code, r²SCAN single point with band energies (16 atoms, 4×4×4 k-mesh, bands at 4 k-points): 15 s on 4 vCPUs (AMD EPYC).", "Our DFT code, r²SCAN DFPT Γ-point phonons, permittivity and Born charges with their ground state (16 atoms, 4×4×4 k-mesh, further k-points of its own for the field's response): 81 s on 16 vCPUs (AMD EPYC).", "pydefect, finite-size charge corrections, 15 runs: 2 to 3 s each on 4 vCPUs (AMD EPYC), summing to 34 s.", "Our DFT code, DD-RSH-CAM single point of a supercell, 2 runs (64 atoms, 1 k-point): 6.8 min and 14 min (spin-polarised) on 4 vCPUs (Intel Xeon).", "Our DFT code, DD-RSH-CAM further relaxation of a supercell's atoms, 4 runs (64 atoms, 1 k-point): from 5.4 min (1 step) to 59 min (spin-polarised, 3 steps) on 4 vCPUs (Intel Xeon), summing to 87 min.", "Its runs, timed or not, include those on the perfect crystal, and the semilocal search for the defect's structures."]}}